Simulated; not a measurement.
{"formula": "TlTaH2Cl8", "space_group": "P-1", "property": "spin–orbit splittings at the band edges", "method": {"name": "r²SCAN with spin–orbit coupling", "program": "dft", "known_error": "In our tests on 11 semiconductors with no atom heavier than tellurium, r²SCAN's split-off energies were typically 5% under the measured ones (in Carrier and Wei, arXiv:cond-mat/0403409), while its gaps are usually too narrow, and its spin splittings have had only one test against measurement (Sakano et al., arXiv:1205.3005)."}, "notes": ["The bands, and so the gap, were made self-consistent with spin–orbit coupling, with no atom moved.", "The crystal has an inversion, which with time reversal keeps every level twofold, so no band's spins are split.", "Coordinates of k are in the reciprocal axes of the conventional cell.", "The remaining notes are on the crystal's structure and ground state.", "The gap of a halide in r²SCAN+rVV10 is typically 25 to 35% too narrow, by our tests."], "caution": "The crystal's structure or ground state is in some doubt; see the notes after the results.", "structure": {"cell": {"a": 6.415, "b": 6.2, "c": 8.123, "alpha": 79.03, "beta": 72.62, "gamma": 81.96}, "sites": [["Tl", "1a", 0, 0, 0], ["Ta", "1f", 0.5, 0, 0.5], ["H", "2i", 0.2768, 0.4435, 0.2036], ["Cl", "2i", 0.1682, 0.8378, 0.6348], ["Cl", "2i", 0.2217, 0.4912, 0.0577], ["Cl", "2i", 0.3007, 0.348, 0.4699], ["Cl", "2i", 0.5198, 0.0558, 0.7748]], "relaxed_in": "r²SCAN+rVV10", "starting_structure": "a calculated one from the Alexandria database"}, "values": {"r²SCAN_gap_without_the_coupling_eV": 2.9, "r²SCAN_gap_with_the_coupling_eV": 2.82, "valence_top_at": "zone-boundary point k = (0.5, 0.5, 0)", "conduction_bottom_at": "zone-boundary point k = (0.5, 0.5, 0)", "valence_spin_splitting_meV": 0, "valence_spin_splitting_coefficient_α_eV_Å": 0, "conduction_spin_splitting_meV": 0, "conduction_spin_splitting_coefficient_α_eV_Å": 0}, "ground_state": {"method": "r²SCAN+rVV10", "program": "dft", "energy_above_hull_meV_per_atom": 28, "magnetic_order": "none"}, "notes_on_the_results": {"notes": ["Without the coupling, the conduction edge at the zone-boundary point k = (0.5, 0.5, 0) has three levels within 408 meV. With it, the second pair of levels there lies 248 meV higher than the first, and the third 593 meV higher. The closest fit to one threefold level has a split-off energy of 368 meV, with the reverse of the coupling's sign in p orbitals. That doesn't count as a value, since levels so far apart may be unrelated, and fit by chance.", "Without the coupling, the valence edge isn't a threefold level that lies clear of the other bands, so it gets no split-off energy.", "The remaining notes are on the crystal's structure and ground state.", "The crystal's relaxation moved far from the starting structure."]}, "run_times": {"this_property": ["r²SCAN single point (12 atoms, 36 k-points): 17 s on 4 vCPUs (Intel Xeon).", "r²SCAN single point (12 atoms, 144 k-points): 20 s on 16 vCPUs (Intel Xeon).", "r²SCAN single point with band energies (12 atoms, 36 k-points, bands at 144 k-points): 12 s on 16 vCPUs (Intel Xeon).", "r²SCAN single point with band energies (12 atoms, 36 k-points, bands at 39 k-points): 22 s on 4 vCPUs (Intel Xeon).", "r²SCAN+SOC single point with band energies (12 atoms, 36 k-points, with a search for the band edges over many further k-points): 16 s on 16 vCPUs (Intel Xeon).", "Together these used 15 vCPU-minutes."]}}